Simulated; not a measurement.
{"formula": "Hf2ZrIrCu2Al3", "space_group": "Amm2", "property": "Bader charges", "method": {"name": "r²SCAN, with Bader's analysis of the density", "program": "our DFT code", "known_error": "In our tests on over 100 crystals, our DFT code's and VASP's mean charges of an element differed by 0.01 e in the median, and by about 0.3 e at most, in perchlorates, where our DFT code's match a calculation with all the electrons."}, "notes": ["A Bader charge is not an oxidation state: in a salt it's usually smaller, and in an alloy it also counts how the atoms share the space.", "Our own script averages the atoms' charges, and gives any maximum of the density on a bond between two like atoms of a non-metal or metalloid to those atoms.", "Electrons between the atoms, as in an electride, count as an atom's unless the density has a maximum there.", "The values leave out spin–orbit coupling."], "structure": {"cell": {"a": 4.069, "b": 11.307, "c": 6.488}, "sites": [["Hf", "4d", 0, 0.2095, 0], ["Zr", "2a", 0, 0, 0.3697], ["Ir", "2a", 0, 0, 0.7945], ["Cu", "4e", 0.5, 0.1685, 0.2897], ["Al", "2b", 0.5, 0, 0.0378], ["Al", "4e", 0.5, 0.123, 0.6666]], "relaxed_in": "r²SCAN", "starting_structure": "a calculated one from the Open Quantum Materials Database"}, "values": {"mean_charges_e": {"Hf": 1.54, "Zr": 1.53, "Ir": -4.2, "Cu": -2.33, "Al": 1.42}, "mean_basin_volumes_Å3": {"Hf": 14.8, "Zr": 14.6, "Ir": 33.1, "Cu": 22.8, "Al": 8.8}}, "ground_state": {"method": "r²SCAN", "program": "our DFT code", "energy_above_hull_meV_per_atom": 2, "magnetic_order": "none"}, "run_times": {"this_property": ["Our DFT code, r²SCAN single point with Bader charges (9 atoms, 648 k-points): 64 s on 4 vCPUs (AMD EPYC)."]}}